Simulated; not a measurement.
{"formula": "Ag2MgSnS4", "space_group": "I-4", "property": "core-level binding energy in X-ray photoemission", "of": {"line": "Sn 3d5/2"}, "method": {"name": "HSE06 without the valence electrons' spin–orbit coupling, with a core electron taken out of one atom in a supercell of 64 atoms, and the valence electrons relaxed (ΔSCF)", "program": "dft", "known_error": "In our tests without moments, this calculation in HSE06 put 15 measured lines of elements past Ti too low by 0.4 to 2.8 eV, so only differences between one element's crystals should be set against measurements."}, "notes": ["The hole leaves the supercell charged. The DFT code adds 0.31 eV for its periodic images, with the electrons' permittivity of 5.8 to 5.9 that it gives in r²SCAN.", "Counted from the valence band's top, an energy tells as much of that top as of the atom's charge, and a spectrum that is counted from the Fermi level would lie higher.", "The energies are the calculation's own, with no measured line to set their scale. In the supercell, the DFT code's search for a lower state of the electrons was off. Satellites, vibrations and surfaces are left out.", "The remaining notes are on the crystal's structure and ground state.", "r²SCAN puts Cu's and Ag's filled d levels too high, so such a compound's gap is typically 0.6 to 1.1 eV too narrow, and can close."], "structure": {"cell": {"a": 5.84, "c": 11.214}, "sites": [["Ag", "2a", 0, 0, 0], ["Ag", "2c", 0, 0.5, 0.25], ["Mg", "2b", 0, 0, 0.5], ["Sn", "2d", 0, 0.5, 0.75], ["S", "8g", 0.2306, 0.254, 0.6254]], "relaxed_in": "r²SCAN", "starting_structure": "a calculated one from the Alexandria database"}, "values": {"binding_energy_from_the_valence_band_top_eV": 482.84, "counted_from": "the valence band's top"}, "ground_state": {"method": "r²SCAN", "program": "dft", "energy_above_hull_meV_per_atom": 5, "magnetic_order": "none"}, "notes_on_the_results": {"notes": ["The same calculation in plain r²SCAN gives 485.70 eV. Part of that difference is the core's own, and alike in all of the element's crystals."]}, "run_times": {"this_property": ["HSE06 single point (8 atoms, 72 k-points): 16 s on 16 vCPUs (AMD EPYC).", "r²SCAN DFPT permittivity and Born charges with their ground state (8 atoms, 5×5×5 k-mesh, 7×7×7 k-mesh for the density and further k-points of its own for the field's response): 25 s on 16 vCPUs (AMD EPYC).", "pydefect, image-charge correction: 2 s on 4 vCPUs (Intel Xeon).", "HSE06 ΔSCF core-level binding energy from a ground state and a spin-polarised core-hole run (64 atoms, 9 k-points): 27 min on 32 vCPUs (Intel Xeon).", "r²SCAN single point (8 atoms, 72 k-points): 5 s on 4 vCPUs (AMD EPYC).", "r²SCAN ΔSCF core-level binding energy from a ground state and a spin-polarised core-hole run (64 atoms, 9 k-points): 71 s on 16 vCPUs (AMD EPYC).", "Together these used 15 vCPU-hours."]}}